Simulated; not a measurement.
{"formula": "AgPbSF", "space_group": "P4/nmm", "property": "electric field gradients and quadrupole couplings", "method": {"name": "r²SCAN", "program": "dft", "known_error": "In our tests on 74 crystals, 83 quadrupole couplings of various elements lay typically 10% from the measured ones, and within 25% four times in five, though small ones can be far off."}, "notes": ["The gradients are for atoms at rest. Vzz is the tensor's principal value of largest size. A coupling is the size of eQVzz/h, for the isotope's tabulated quadrupole moment Q (Stone, IAEA, INDC(NDS)-0833, 2021).", "Spin–orbit coupling is left out, which can move the gradients at and beside Pb. In our tests it moved some heavy elements' by next to nothing, and Bi's in Bi₂Se₃ by over half.", "We haven't compared a gradient at Pb with measurement, so the known error doesn't cover it.", "The remaining notes are on the crystal's structure and ground state.", "r²SCAN puts Cu's and Ag's filled d levels too high, so such a compound's gap is typically 0.6 to 1.1 eV too narrow, and can close.", "With spin–orbit coupling a gap in r²SCAN is usually too narrow, so it needn't be nearer the real one than the gap without."], "structure": {"origin_choice": 2, "cell": {"a": 4.053, "c": 9.256}, "sites": [["Ag", "2a", 0.75, 0.25, 0], ["Pb", "2c", 0.25, 0.25, 0.3366], ["S", "2c", 0.25, 0.25, 0.8085], ["F", "2b", 0.75, 0.25, 0.5]], "relaxed_in": "r²SCAN", "starting_structure": "a calculated one from the Alexandria database"}, "values": {"sites": {"Ag": {"Vzz_1e21_V_per_m2": -1.5, "asymmetry": 0.0}, "Pb": {"Vzz_1e21_V_per_m2": 8.4, "asymmetry": 0.0}, "S": {"Vzz_1e21_V_per_m2": 2.9, "asymmetry": 0.0, "Vzz_axis": "along c", "isotope": "33S", "quadrupole_coupling_size_MHz": 4.86, "highest_NQR_line_MHz": 2.43}, "F": {"Vzz_1e21_V_per_m2": 0.72, "asymmetry": 0.0}}}, "ground_state": {"method": "r²SCAN", "program": "dft", "energy_above_hull_meV_per_atom": 14, "magnetic_order": "none"}, "notes_on_the_results": {"notes": ["By Löwdin's projections, S's p orbital along the axis of Vzz holds 1.61 electrons, and the two across it 1.64 each on average. These counts move charge from anions to cations, so they compare only between sites with like neighbours, and to about 0.03 electron. In our tests an imbalance of under 0.2 electron followed the gradient poorly."]}, "run_times": {"this_property": ["r²SCAN single point with electric field gradients (8 atoms, 256 k-points): 8 s on 4 vCPUs (AMD EPYC).", "r²SCAN single point (8 atoms, 256 k-points): 10 s on 4 vCPUs (AMD EPYC).", "Together these used 72 vCPU-seconds."]}}